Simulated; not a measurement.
{"formula": "Sr5Fe3F19", "space_group": "Cc", "property": "altermagnetism and spin splitting", "method": {"name": "r²SCAN+U (U = 2.5 eV on Fe)", "program": "dft", "known_error": "Its classing of a given order agreed with a second analysis for all 137 antiferromagnets in our tests, and r²SCAN overstated the largest splitting by 40% in the one metal that we set against photoemission (Yang et al., arXiv:2405.12575)."}, "notes": ["These values belong to the calculated collinear order, which may well not be the real one, and another order would have others.", "In the calculated order, spins are opposed in all of the Fe3–Fe3 pairs at 3.66 Å and in none of the Fe1–Fe2 pairs at 4.77 Å. An element's sites are numbered as they come in the structure. The real crystal's pattern can be another.", "The remaining notes are on the crystal's structure and ground state.", "In our tests on five chlorides and bromides, the gap in r²SCAN with a U was up to 1.5 eV too narrow. We have tested no fluoride, whose gap may be several eV too narrow.", "r²SCAN+U can choose the wrong magnetic order, or give one to a crystal that really has none."], "caution": "Some of these results are doubtful; see the notes after them.", "values": {"is_altermagnet": true, "largest_spin_moment_within_a_sphere_μB": 4.09, "wave_type": "d", "mean_splitting_in_the_top_1_eV_of_filled_states_eV": 0.007, "mean_splitting_in_the_bottom_1_eV_of_empty_states_eV": 0.0, "largest_splitting_in_those_filled_states_eV": 0.043, "is_clearly_below_other_sorts_of_order": false, "best_other_order_less_best_altermagnet_meV_per_magnetic_atom": 0.0}, "structure": {"cell": {"a": 16.101, "b": 14.229, "c": 7.323, "beta": 116.89}, "sites": [["Sr", "4a", 0, 0.0269, 0], ["Sr", "4a", 0.0496, 0.271, 0.3566], ["Sr", "4a", 0.2208, 0.4359, 0.054], ["Sr", "4a", 0.2496, 0.0668, 0.5341], ["Sr", "4a", 0.4172, 0.2272, 0.2392], ["Fe", "4a", 0.1499, 0.1715, 0.9342], ["Fe", "4a", 0.3191, 0.3351, 0.6401], ["Fe", "4a", 0.4751, 0.0014, 0.4489], ["F", "4a", 0.0365, 0.384, 0.0677], ["F", "4a", 0.0497, 0.0945, 0.7489], ["F", "4a", 0.0591, 0.2033, 0.0391], ["F", "4a", 0.084, 0.0983, 0.3894], ["F", "4a", 0.0908, 0.4452, 0.5054], ["F", "4a", 0.0919, 0.2728, 0.7398], ["F", "4a", 0.1747, 0.0676, 0.1364], ["F", "4a", 0.2244, 0.2386, 0.559], ["F", "4a", 0.2314, 0.403, 0.3941], ["F", "4a", 0.2383, 0.1033, 0.8705], ["F", "4a", 0.244, 0.2548, 0.1052], ["F", "4a", 0.2696, 0.415, 0.7841], ["F", "4a", 0.3562, 0.063, 0.3506], ["F", "4a", 0.376, 0.3855, 0.2456], ["F", "4a", 0.39, 0.2576, 0.5426], ["F", "4a", 0.4029, 0.4377, 0.6721], ["F", "4a", 0.406, 0.2844, 0.9082], ["F", "4a", 0.4145, 0.1053, 0.7892], ["F", "4a", 0.4711, 0.0564, 0.186]], "relaxed_in": "r²SCAN+U (U = 2.5 eV on Fe)", "starting_structure": "a calculated one from the Materials Project"}, "ground_state": {"method": "r²SCAN+U", "program": "dft", "energy_above_hull_meV_per_atom": 10, "magnetic_order": "antiferromagnetic", "kind_of_order_is_decided_in_this_method": false}, "notes_on_the_results": {"notes": ["It is an altermagnet, of d-wave type. No translation or inversion takes one spin's atoms to the other's, but a glide reflection does. So the two spins' bands are split, with a sign that changes across two surfaces through Γ. Of the orders that were searched, the best that isn't an altermagnet lies within 0.5 meV per Fe of it, which is too close to rank. That compares the best order of each sort on the structure and k-points of the search's rougher runs, and so leaves out what each gains by relaxing. An order that alternates from cell to cell is no altermagnet. For each of the 5 distinct ways to double the cell, the one that is most like this order was also run, with no atom moved from this order's own relaxed structure. The lowest of those, which alternates across the (100) planes, lies within 0.5 meV per Fe of it, which is too close to rank. The energy that is given for the best other order counts the lowest of the doubled cells too.", "The splittings leave out spin–orbit coupling, and are between each band and the same band of the other spin at its k-point. A mean splitting is over a mesh of 251 k-points that is skewed to keep off the planes where symmetry allows no splitting. The largest splitting found in the top 1 eV of the filled states is 0.043 eV, between −0.14 and −0.09 eV from the valence top, at the zone-boundary point k = (0.5, 0.5, 0). Bands are paired in order of energy, which understates a splitting where they cross. Here k is in the reciprocal axes of the conventional cell.", "The remaining notes are on the crystal's structure and ground state.", "The crystal's relaxation began in space group P1 with 54 atoms in the primitive cell, and ended within 0.03 Å of the higher symmetry of space group Cc.", "The magnetic order is undecided, since the lowest states are too close to rank with confidence."]}, "run_times": {"this_property": ["r²SCAN+U single point with band energies (54 atoms, 60 k-points, bands at 125 k-points, spin-polarised): 3.6 min on 16 vCPUs (AMD EPYC).", "r²SCAN+U single point, 6 runs (spin-polarised): from 1.7 min to 3.6 min (both of those: 108 atoms, 16 k-points) on 16 vCPUs (Intel Xeon), summing to 17 min.", "Together these used 5.5 vCPU-hours."]}}